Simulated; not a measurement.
{"material": "amorphous Ga₄₃Sn₂₆In₂₅W₆ oxide", "nominal_atomic_percent": {"Ga": 15.81, "In": 9.19, "O": 63.24, "Sn": 9.56, "W": 2.21}, "how_its_cells_were_made": "The learned potential PET-MAD-S 1.6 cooled 6 melts of about 102 atoms (starting temperature 3600 to 3800 K) at 79 to 83 K/ps, with its pressure corrected to DFT's, to 45% of their starting temperature, and then to 300 K in a few ps. VASP, in r²SCAN+rVV10 without spin, then relaxed each glass's atoms and volume at 0 K. Springs kept the hot anions from pairing. So fast a quench leaves more disorder than a real glass has, and the composition may really crystallise or unmix.", "cell": "Number 1 of 6. One cell's values scatter about the glass's.", "atoms_in_the_cell": {"Ga": 16, "In": 10, "O": 65, "Sn": 10, "W": 2}, "structure": {"method": "A learned potential's quench, last relaxed in r²SCAN+rVV10 by our DFT code.", "cubic_cell_side_angstrom": 11.081, "positions_angstrom": {"Ga": [[6.71, 9.16, 9.61], [4.32, 6.29, 1.68], [6.65, 8.44, 1.48], [1.01, 0.34, 0.19], [1.11, 8.43, 10.4], [4.32, 2.33, 6.32], [1.81, 3.81, 8.18], [8.35, 6.34, 2.95], [9.76, 8.32, 8.82], [7.44, 3.77, 6.63], [2.37, 5.15, 5.52], [6.09, 5.9, 10.31], [1.5, 7.25, 7.74], [9.69, 3.86, 8.76], [3.02, 9.36, 1.65], [3.12, 5.71, 9.99]], "In": [[3.38, 0.94, 8.92], [10.07, 9.07, 2.22], [7.83, 6.66, 7.54], [6.53, 2.42, 9.22], [8.38, 3.32, 0.7], [6.97, 8.8, 4.69], [4.75, 7.61, 7.53], [10.69, 2.94, 5.67], [5.91, 0.69, 0.92], [2.67, 8.17, 5.02]], "O": [[4.65, 6.16, 9.08], [8.56, 9.48, 9.54], [10.46, 2.4, 1.2], [8.58, 2.85, 5.53], [8.67, 5.26, 1.5], [4.32, 6.82, 5.61], [6.97, 0.23, 8.67], [1.77, 10.88, 8.42], [6.48, 5.38, 6.53], [1.82, 6.92, 9.63], [4.76, 5.14, 3.0], [10.77, 8.04, 0.44], [0.83, 1.26, 6.3], [2.3, 4.06, 9.93], [2.27, 5.42, 7.37], [4.77, 1.83, 10.19], [0.5, 5.5, 1.44], [0.84, 4.32, 4.74], [6.9, 4.24, 10.31], [4.09, 10.89, 1.69], [0.08, 3.5, 7.7], [0.36, 8.02, 3.43], [6.99, 7.27, 9.37], [10.47, 1.49, 4.14], [7.63, 1.47, 10.97], [9.0, 9.02, 4.27], [2.41, 6.26, 3.99], [7.24, 0.15, 5.54], [4.1, 1.47, 4.54], [2.9, 9.56, 3.53], [9.0, 10.86, 2.08], [9.93, 10.99, 7.69], [5.17, 9.41, 8.6], [6.17, 3.37, 4.34], [9.72, 6.6, 9.43], [5.13, 2.6, 1.53], [9.77, 6.14, 4.15], [2.84, 8.36, 7.13], [9.91, 4.19, 10.5], [4.99, 9.71, 5.39], [0.81, 6.98, 6.01], [1.99, 9.79, 0.13], [6.4, 9.76, 0.24], [4.46, 0.64, 7.18], [2.61, 3.19, 2.22], [6.72, 8.4, 6.76], [4.08, 5.01, 0.34], [8.69, 4.77, 7.56], [2.24, 1.5, 10.69], [2.99, 2.59, 7.61], [5.93, 6.83, 0.86], [3.86, 4.0, 5.28], [8.44, 2.3, 2.65], [8.37, 7.86, 1.84], [0.44, 8.74, 8.62], [0.55, 0.06, 1.99], [6.98, 6.64, 4.09], [6.01, 2.77, 7.2], [0.58, 9.6, 5.8], [10.53, 0.12, 10.43], [9.39, 7.9, 7.02], [3.16, 7.6, 1.27], [6.28, 0.59, 3.04], [5.77, 8.96, 2.99], [8.67, 2.31, 8.68]], "Sn": [[10.36, 7.99, 5.25], [7.4, 1.73, 4.27], [4.61, 10.7, 3.69], [3.4, 3.0, 0.38], [0.57, 5.89, 3.33], [8.87, 0.44, 9.47], [5.52, 5.45, 4.81], [4.29, 3.1, 3.3], [6.02, 10.54, 7.02], [10.11, 6.04, 0.22]], "W": [[10.16, 1.17, 2.41], [0.52, 10.83, 7.14]]}}, "density": {"method": "The volume that VASP's r²SCAN+rVV10 gave after the learned potential's quench.", "known_error": "It was 4% from the measured density (root mean square) in 45 oxide glasses and dense films.", "g_per_cm3": 5.93}, "thermal_conductivity": {"method": "Calculated by the harmonic theory of Allen and Feldman, in r²SCAN+rVV10 without spin, by our plane-wave PAW DFT code. That relaxed the cell's atoms again at its volume, to 0.003 eV/Å, and found its force constants by perturbation theory, at 500 eV and Γ. They were interpolated to 4×4×4 wavevectors, with the long-ranged forces of the Born charges. A mode's diffusivity sums its couplings to the others by the heat flux, and we gave that sum's delta function a Gaussian's standard deviation of 1 meV, which is four spacings of the lower half of the modes. The modes have Bose–Einstein statistics, and the structure is frozen at every temperature. Anharmonicity, the long free paths of sound waves, any electrons' heat and a film's interfaces are left out.", "known_error": "It usually reads low, and it failed its check on films. For about 55 bulk oxide glasses at room temperature, it gave a median 0.8 of the measured value, and 0.65 to 1.1 for eight in ten. About a quarter of those were measured as diffusivities, which we multiplied by our own heat capacities. For 19 oxide and nitride films the median was 0.8 too, but that range was 0.5 to 1.6, and it predicted the changes between one laboratory's films no better than assuming none. In–Zn and In–Ga–Zn oxides read 0.45 to 0.75, and no oxide of Hf or Zr could be checked. Other temperatures are nearly unchecked, and the cold values can be much lower still, as Si₃N₄'s was at 100 K.", "cautions": ["Some of these results are doubtful; see the notes after them."], "at_300_k_w_per_m_k": 0.718, "along_x_y_and_z_at_300_k_w_per_m_k": [0.644, 0.718, 0.793], "by_temperature_w_per_m_k": {"100 K": 0.416, "150 K": 0.539, "200 K": 0.621, "250 K": 0.678, "300 K": 0.718, "400 K": 0.769, "500 K": 0.796, "600 K": 0.813}, "notes_on_the_results": {"cautions": ["In this cell, some interpolated modes away from Γ are imaginary, and are left out."]}}, "dielectric_response": {"method": "Perturbation theory in r²SCAN+rVV10 by our DFT code, on a shifted 2×2×2 mesh, with the ions' part from the harmonic modes at Γ. One soft mode can dominate that part in a cell.", "known_error": "These weren't themselves checked against measurements. In 356 oxide cells both constants were a median 2% above those of a method in VASP, whose static constant erred by about 25% against measured oxides. That one was 1.6 to 1.8 times too high for five of nine films with much La or Zr, and only 0.4 to 0.6 of the four highest measured constants, those of Nb₂O₅, SrTa₂O₆, LaLuO₃ and a bismuth borate.", "electronic_dielectric_constant": 3.85, "static_dielectric_constant": 18.6, "mean_born_charges_e": {"Ga": 2.95, "In": 3.35, "O": -2.0, "Sn": 3.95, "W": 4.78}}, "run_times": ["r²SCAN+rVV10 relaxation, perturbation theory with a field and Allen–Feldman sums in our DFT code (103 atoms): 682 s on 16 vCPUs (AMD EPYC)."]}